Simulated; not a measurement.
{"formula": "YPdZnSi2", "space_group": "I-4m2", "property": "electric field gradients and quadrupole couplings", "method": {"name": "r²SCAN", "program": "our DFT code", "known_error": "In our tests on 74 crystals, 83 quadrupole couplings of various elements lay typically 10% from the measured ones, and within 25% four times in five, though small ones can be far off."}, "notes": ["The gradients are for atoms at rest. Vzz is the tensor's principal value of largest size. A coupling is the size of eQVzz/h, for the isotope's tabulated quadrupole moment Q (Stone, IAEA, INDC(NDS)-0833, 2021).", "The gradient at Pd is what is left of large parts that cancel. In our repeats of gradients over 0.3 × 10²¹ V/m² that passed our other checks, our DFT code's and VASP's sizes differed by over a quarter at 3 of 36 sites of Pd and 12 of 55 of Pt."], "caution": "Some of these results are doubtful; see the notes after them.", "values": {"sites": {"Y": {"Vzz_1e21_V_per_m2": 1.49, "asymmetry": 0.0}, "Pd": {"Vzz_1e21_V_per_m2": -4.28, "asymmetry": 0.0, "isotope": "105Pd", "quadrupole_coupling_size_MHz": 68.4, "highest_NQR_line_MHz": 20.5}, "Zn": {"Vzz_1e21_V_per_m2": -1.42, "asymmetry": 0.0, "Vzz_axis": "along c", "isotope": "67Zn", "quadrupole_coupling_size_MHz": 4.2, "highest_NQR_line_MHz": 1.26}, "Si": {"Vzz_1e21_V_per_m2": 1.06, "asymmetry": 0.64}}}, "structure": {"cell": {"a": 4.028, "c": 10.365}, "sites": [["Y", "2a", 0, 0, 0], ["Pd", "2c", 0, 0.5, 0.25], ["Zn", "2d", 0, 0.5, 0.75], ["Si", "4e", 0, 0, 0.3879]], "relaxed_in": "r²SCAN", "starting_structure": "a calculated one from the Alexandria database"}, "ground_state": {"method": "r²SCAN", "program": "our DFT code", "energy_above_hull_meV_per_atom": 0, "magnetic_order": "none"}, "notes_on_the_results": {"notes": ["At Y, Pd and Si, a coarser mesh of k-points may change the gradient by up to a quarter, or by 0.04 × 10²¹ V/m² where it is small."]}, "run_times": {"this_property": ["Our DFT code, r²SCAN single point with electric field gradients, 2 runs (5 atoms): 19 s (2,304 k-points) and 33 s (4,800 k-points) on 4 vCPUs (AMD EPYC)."]}}